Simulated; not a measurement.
{"formula": "AlGeO3", "space_group": "P-31m", "property": "surface energy and band edges", "of": {"face": "(1 1 -2 0)", "termination": "2 O, with O at 0.08 Å beneath it as cut"}, "method": {"name": "r²SCAN on a slab, with HSE06 for the band edges that are marked so", "program": "dft", "known_error": "In our tests on ten faces, ionisation energies were on average 0.4 eV off in HSE06 and 0.8 in r²SCAN, and up to 1.1 and 1.7 too low (MgO), and seven faces' affinities 0.3 and 0.4 eV off on average, and up to 0.9 and 1.2; the surface energy is untested."}, "notes": ["The band edges are the crystal's own, and leave out the face's states in the gap.", "The cut breaks 8.3 Al–O (1.89 Å) and 4.1 Ge–O (1.78 Å) bonds per nm², for the two new faces together.", "The slab is bare and stoichiometric. A learned potential (PET-OMat) chose its cut and starting positions, from which r²SCAN relaxed it, with its middle held. A reconstruction may have been missed.", "The remaining notes are on the crystal's structure and ground state.", "The gap in r²SCAN is typically 20 to 30% too narrow, by our tests."], "caution": "Some of these results are doubtful; see the notes after them.", "values": {"surface_energy_J_per_m2": 1.62, "ionisation_energy_eV": 8.55, "electron_affinity_eV": 4.44, "ionisation_energy_hse06_eV": 9.16, "electron_affinity_hse06_eV": 4.12, "gap_at_face_eV": 2.58, "filled_surface_states_above_valence_top_eV": 0.92, "empty_surface_states_below_conduction_bottom_eV": 0.61, "tensile_surface_stress_averaged_over_directions_N_per_m": 0.0, "outer_atoms_move_out_from_slab_middle_A": {"O": 0.04}}, "structure": {"cell": {"a": 4.822, "c": 5.785}, "sites": [["Al", "2c", "1/3", "2/3", 0], ["Ge", "2e", 0, 0, 0.2916], ["O", "6k", 0.3446, 0, 0.1798]], "relaxed_in": "r²SCAN", "starting_structure": "a calculated one from the Open Quantum Materials Database", "slab": {"atoms": 80, "thickness_A": 19.3, "surface_cell": {"a": 5.78, "b": 8.35, "gamma": 90.0}}}, "ground_state": {"method": "r²SCAN", "program": "dft", "energy_above_hull_meV_per_atom": 19, "magnetic_order": "none"}, "notes_on_the_results": {"notes": ["The face's states suggest that broken Ge–O bonds are left dangling, and a face that rebonds can have a far lower energy and other band edges."]}, "run_times": {"this_property": ["The learned potential PET-OMat, first guess at the structure, which DFT may not use (10 atoms): 14 s on 4 vCPUs (AMD EPYC).", "The learned potential PET-OMat, screening and relaxations of candidate slabs, 3 runs (at most 128 atoms): from 57 s (1 face) to 5.7 min (14 faces) on 16 vCPUs, summing to 8.5 min.", "r²SCAN relaxation in a fixed cell, 3 runs (cell with vacuum): from 13 s (30 atoms, 16 k-points, 6 steps) to 29 s (30 atoms, 64 k-points, 2 steps) on 4 vCPUs, summing to 60 s.", "r²SCAN relaxation in a fixed cell, 4 runs (cell with vacuum): from 13 s (30 atoms, 12 k-points, 5 steps) to 32 s (80 atoms, 6 k-points, 8 steps) on 16 vCPUs (AMD EPYC), summing to 82 s.", "r²SCAN single point, 9 runs: from 6 s (10 atoms, 120 k-points) to 87 s (40 atoms, 144 k-points, cell with vacuum) on 4 vCPUs, summing to 3.9 min.", "r²SCAN single point, 3 runs (cell with vacuum): from 17 s (50 atoms, 20 k-points) to 23 s (80 atoms, 12 k-points) on 16 vCPUs (AMD EPYC), summing to 57 s.", "HSE06 single point with band energies (10 atoms, 4×4×4 k-mesh, bands at 1 k-point): 11 s on 16 vCPUs (AMD EPYC).", "r²SCAN single point with band energies, 2 runs (10 atoms, bands at 1 k-point): 3 s (81 k-points) and 6 s (4×4×4 k-mesh) on 4 vCPUs (AMD EPYC).", "r²SCAN single point with band energies, 2 runs (cell with vacuum): 41 s (50 atoms, 20 k-points, bands at 38 k-points) and 45 s (80 atoms, 12 k-points, bands at 22 k-points) on 16 vCPUs (AMD EPYC).", "HSE06 single point, 3 runs (cell with vacuum): from 92 s (30 atoms, 25 k-points) to 6.0 min (50 atoms, 6 k-points) on 16 vCPUs (AMD EPYC), summing to 9.8 min.", "Together these used 6.3 vCPU-hours.", "These runs were for 3 cuts of its faces together."]}}